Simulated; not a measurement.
{"formula": "PtAu5", "space_group": "Cmmm", "property": "Bader charges", "method": {"name": "r²SCAN, with Bader's analysis of the density", "program": "our DFT code", "known_error": "In our tests on over 100 crystals, our DFT code's and VASP's mean charges of an element differed by 0.01 e in the median, and by about 0.3 e at most, in perchlorates, where our DFT code's match a calculation with all the electrons."}, "notes": ["A Bader charge is not an oxidation state: in a salt it's usually smaller, and in an alloy it also counts how the atoms share the space.", "Our own script averages the atoms' charges, and gives any maximum of the density on a bond between two like atoms of a non-metal or metalloid to those atoms.", "Electrons between the atoms, as in an electride, count as an atom's unless the density has a maximum there.", "The values leave out spin–orbit coupling."], "structure": {"cell": {"a": 4.166, "b": 12.036, "c": 4.094}, "sites": [["Pt", "2a", 0, 0, 0], ["Au", "2c", 0.5, 0, 0.5], ["Au", "4i", 0, 0.3342, 0], ["Au", "4j", 0, 0.1645, 0.5]], "relaxed_in": "r²SCAN", "starting_structure": "a calculated one from the Alexandria database"}, "values": {"mean_charges_e": {"Pt": -0.1, "Au": 0.02}, "mean_basin_volumes_Å3": {"Pt": 17.3, "Au": 17.1}}, "ground_state": {"method": "r²SCAN", "program": "our DFT code", "energy_above_hull_meV_per_atom": 13, "magnetic_order": "none"}, "run_times": {"this_property": ["Our DFT code, r²SCAN single point with Bader charges (6 atoms, 864 k-points): 27 s on 4 vCPUs (AMD EPYC)."]}}